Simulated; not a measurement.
{"formula": "DyGaO3", "space_group": "Pnma", "property": "large polarons", "method": {"name": "r²SCAN, by Fröhlich's model and Feynman's solution of it, from the band masses, the Born charges and the vibrations at Γ", "program": "our DFT code", "known_error": "In our tests on six simple semiconductors and halides, the electrons' coupling lay within 20% of the value that follows from measurements in five (listed by Devreese, arXiv:cond-mat/0004497) and was half of it in CuCl (whose measured phonon we took from memory), and holes, edges of d or f bands and compounds of Pb, Bi or Po weren't tested; none of those tests used our PAW files with 4f in the core."}, "notes": ["With 4f held in the core, the band edges are those of the other electrons, and the real crystal may have a 4f level between them.", "Masses are in electron masses, at the polar phonons' energy from each band edge, and α is the Fröhlich coupling. The model leaves out short-range forces, which can trap a carrier whatever its α.", "Here k is in the reciprocal vectors of the cell that is given.", "The remaining notes are on the crystal's structure and ground state.", "Dy is calculated as trivalent, with its 4f electrons held in the core, so their moment and levels are left out. Its PAW file is pslibrary's, regenerated with an added f projector that was set by agreement with VASP.", "The gap in r²SCAN is usually too narrow, but the 4f levels that are left out, above all Pr's and Tb's, can really lie inside a wide gap, and make the real one narrower still."], "values": {"electron_frohlich_coupling": 1.71, "electron_polaron_binding_meV": 125, "electron_polaron_mass_m_e": 0.61, "hole_frohlich_coupling": null, "hole_polaron_binding_meV": null, "hole_polaron_mass_m_e": null, "mean_longitudinal_polar_phonon_meV": 72}, "structure": {"cell": {"a": 5.532, "b": 7.537, "c": 5.244}, "sites": [["Dy", "4c", 0.0678, 0.25, 0.4814], ["Ga", "4a", 0, 0, 0], ["O", "4c", 0.4657, 0.25, 0.6061], ["O", "8d", 0.1969, 0.5545, 0.6953]], "relaxed_in": "r²SCAN", "starting_structure": "a calculated one from the Materials Project"}, "ground_state": {"method": "r²SCAN", "program": "our DFT code", "energy_above_hull_meV_per_atom": 25, "magnetic_order_without_4f_moments": "none"}, "notes_on_the_results": {"notes": ["ε∞ is 4.21 and ε₀ is 18.5, and 1/ε∞ − 1/ε₀, as a mean over directions, is 0.183. The longitudinal polar modes that screen most lie between 55 and 81 meV.", "Electrons, at Γ: the conductivity mass is 0.45, and α uses ⟨√m⟩² = 0.45. Summed over the polar modes, α is 1.71, and with a mean phonon of 72 meV the length √(ħ/2mω) is 10.9 Å. The polaron is bound by 125 meV, and its mass is 0.61.", "Holes, at Γ: the conductivity mass is 2.3, and α uses ⟨√m⟩² = 3.0. Summed over the polar modes, α is 4.41, and with a mean phonon of 72 meV the length √(ħ/2mω) is 4.2 Å. The polaron is bound by 339 meV, and its mass is 41. With the band's anisotropy, the coupling is taken to add to the polaron's mass as α = 7.28 would in a round band. By direction and band, the masses run from about 0.55 to 5.4 or more, so one mass stands for them only roughly. The polaron's mass is unsure, since at so strong a coupling it rises steeply with any error in α, and the carrier may trap itself. None of these numbers for the holes counts as a value, since in r²SCAN another valley at a point near k = (0.43, 0, 0.42), or a flat stretch of the band, lies within 0.05 eV of their edge, and the model leaves that out."]}, "run_times": {"this_property": ["Our DFT code, r²SCAN DFPT Γ-point phonons, permittivity and Born charges with their ground state (20 atoms, 54 k-points, 96-point k-mesh for the field's response in a reduced basis): 5.7 min on 16 vCPUs (AMD EPYC).", "Our DFT code, r²SCAN single point with band energies (20 atoms, 54 k-points, bands at 56 k-points): 11 s on 16 vCPUs (AMD EPYC).", "Our DFT code, r²SCAN single point with band energies, 3 runs (20 atoms, 54 k-points): from 12 s (bands at 14 k-points) to 19 s (bands at 25 k-points) on 4 vCPUs (AMD EPYC), summing to 46 s.", "Together these used 97 vCPU-minutes."]}}